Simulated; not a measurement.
{"formula": "MgZrF6", "space_group": "Fm-3m", "property": "band gap under pressure", "method": {"name": "r²SCAN, from cells of slightly less and more volume with the shape and atoms relaxed, at 0 K", "program": "dft", "known_error": "In our tests of r²SCAN on nine mostly stiff crystals without moments, the gap's dE/d ln V was on average 1.0 eV from the measured one and its dE/dP 7 meV per GPa, though a soft crystal's error per GPa can be many times that."}, "notes": ["The remaining notes are on the crystal's structure and ground state.", "The gap of a halide in r²SCAN is typically 25 to 35% too narrow, by our tests."], "structure": {"cell": {"a": 7.981}, "sites": [["Mg", "4a", 0, 0, 0], ["Zr", "4b", 0.5, 0.5, 0.5], ["F", "24e", 0.2479, 0, 0]], "relaxed_in": "r²SCAN", "starting_structure": "a calculated one from the Materials Project"}, "values": {"gap_slope_with_pressure_meV_per_GPa": 41.8, "gap_slope_with_log_volume_eV": -3.4, "least_direct_gap_slope_with_log_volume_eV": -3.4, "hydrostatic_bulk_modulus_GPa": 81.4}, "ground_state": {"method": "r²SCAN", "program": "dft", "energy_above_hull_meV_per_atom": 0, "band_gap_eV": 7.59, "magnetic_order": "none"}, "notes_on_the_results": {"notes": ["With 2% less and more volume (steps of 0.02 in ln V), and the shape and atoms relaxed, the pressure changes by +1.71 and −1.55 GPa, which is a bulk modulus of 81.4 GPa.", "The r²SCAN gap changes by +69 meV when squeezed and by −67 meV when stretched, so dE/d ln V is −3.40 eV and dE/dP is 41.8 meV per GPa.", "The gap stays direct, so the least direct gap has nearly the same slope."]}, "run_times": {"this_property": ["r²SCAN relaxation in a fixed cell, 3 runs (8 atoms, 7×7×7 k-mesh): from 5 s (2 steps) to 15 s (3 steps) on 4 vCPUs (AMD EPYC), summing to 30 s.", "r²SCAN single point with band energies, 3 runs (8 atoms, 4×4×4 k-mesh, bands at 22 k-points): 5 to 6 s each on 4 vCPUs (AMD EPYC), summing to 16 s.", "Together these used 3.1 vCPU-minutes."]}}